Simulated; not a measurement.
{"formula": "YAlO3", "space_group": "Pnma", "property": "the elastic constants, and the bulk, shear and Young's moduli", "method": {"name": "small strains, starting from the crystal as relaxed in rev-vdW-DF2", "program": "VASP 6.6.1", "run_in": "rev-vdW-DF2", "as_run": ["VASP strained the relaxed crystal, in rev-vdW-DF2."], "in_general": "The cell is strained slightly along each independent direction, its atoms are relaxed, and the elastic constants are read from the stresses, in the ground state's own method and magnetic order. The moduli are Hill's means for a dense polycrystal at 0 K. They say how a perfect crystal gives at first, and nothing of when it yields or breaks. Our DFT code, VASP or ABINIT gives the forces and stresses, and our own scripts fit the constants to them. Outside our DFT code they also relax the atoms, and they correct VASP's stress for its cutoff."}, "notes": ["VASP strained the relaxed crystal, in rev-vdW-DF2."], "structure": {"cell": {"a": 5.342, "b": 7.405, "c": 5.195}, "sites": [["Y", "4c", 0.0521, 0.25, 0.4875], ["Al", "4a", 0, 0, 0], ["O", "4c", 0.477, 0.25, 0.5863], ["O", "8d", 0.2062, 0.5454, 0.7055]], "relaxed_in": "rev-vdW-DF2", "starting_structure": "a calculated one from the Materials Project"}, "values": {"bulk_modulus_in_GPa": 198, "shear_modulus_in_GPa": 120, "Young's_modulus_in_GPa": 299}, "notes_on_the_results": {"notes": ["Elastic constants in GPa (atoms relaxed under strains of about 1%, x along a and y in the plane of a and b): C₁₁ = 302, C₁₂ = 128, C₁₃ = 121, C₂₂ = 337, C₂₃ = 139, C₃₃ = 375, C₄₄ = 139, C₅₅ = 102, C₆₆ = 159.", "A polycrystal, by Hill's mean: bulk modulus 198 GPa, shear modulus 120 GPa, Young's modulus 299 GPa, Poisson's ratio 0.25."]}, "run_times": {"this_calculation": ["The learned potential PET-OMat, finite-difference Hessian to precondition DFT's relaxation, 7 runs (20 atoms): 9 to 12 s each on 4 vCPUs, summing to 75 s.", "VASP, rev-vdW-DF2 relaxation in a fixed cell for the elastic constants, 7 runs (20 atoms, 96 k-points): from 2.8 min (3 steps) to 11 min (8 steps) on 32 vCPUs, summing to 49 min.", "Together these used 26 vCPU-hours."]}}